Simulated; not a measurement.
{"formula": "MnSb", "space_group": "Pmma", "property": "magnetic moments under pressure", "method": {"name": "r²SCAN, from cells of slightly less and more volume with the shape and atoms relaxed, at 0 K", "program": "dft", "known_error": "In our tests of r²SCAN on three strongly magnetic metals, the net moment's fall with pressure was within 12% of the measured one in two of them, but three times too small in YFe₂, and in 29 crystals whose d ln m/d ln V was 1 or more, another meta-GGA found no magnetic order in half, and typically differed by a factor of two in the rest."}, "notes": ["r²SCAN can give V, Cr or Mn moments that are too large, or that the real metal lacks, and may then make it far too soft. In one test, on ten metals in which a third or more of the atoms were of those elements and had at least 1 μB, three bulk moduli were 24 to 43% below the measured ones, and the rest within 18%.", "The values leave out spin–orbit coupling.", "The remaining notes are on the crystal's structure and ground state.", "r²SCAN can give a metal moments that are too large, or that the real one lacks, and can choose the wrong order.", "r²SCAN's large moments on Mn made several metals' volumes over 5% too large in our tests."], "values": {"log_moment_slope_with_log_volume": 0.56, "hydrostatic_bulk_modulus_GPa": 43.6}, "structure": {"cell": {"a": 5.456, "b": 4.284, "c": 7.549}, "sites": [["Mn", "2a", 0, 0, 0], ["Mn", "2f", 0.25, 0.5, 0.1919], ["Sb", "2e", 0.25, 0, 0.4037], ["Sb", "2f", 0.25, 0.5, 0.8219]], "relaxed_in": "r²SCAN", "starting_structure": "a calculated one from the Open Quantum Materials Database"}, "ground_state": {"method": "r²SCAN", "program": "dft", "energy_above_hull_meV_per_atom": 137, "magnetic_order": "antiferromagnetic"}, "notes_on_the_results": {"notes": ["With 2% less and more volume (steps of 0.02 in ln V), and the shape and atoms relaxed, in the same magnetic order, the pressure changes by +0.91 and −0.84 GPa, which is a bulk modulus of 43.6 GPa. Each 1% of volume changes a by 0.24%, b by 0.30% and c by 0.47%.", "The integral of the spin density's size, which is 2.10 μB per atom, changes by −1.16% when squeezed and by +1.10% when stretched, so d ln m/d ln V is 0.56.", "The remaining notes are on the crystal's structure and ground state.", "The crystal lies 137 meV per atom above another structure of this formula, in space group P6_3/mmc."]}, "run_times": {"this_property": ["r²SCAN relaxation in a fixed cell, 6 runs (16 atoms, 252 k-points, spin-polarised): from 38 s (4 steps) to 2.5 min (3 steps) on 16 vCPUs, summing to 7.2 min."]}}